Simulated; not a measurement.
{"formula": "MgRu2Sn", "space_group": "Fm-3m", "property": "Bader charges", "method": {"name": "r²SCAN, with Bader's analysis of the density", "program": "our DFT code", "known_error": "In our tests on over 100 crystals, our DFT code's and VASP's mean charges of an element differed by 0.01 e in the median, and by about 0.3 e at most, in perchlorates, where our DFT code's match a calculation with all the electrons."}, "notes": ["A Bader charge is not an oxidation state: in a salt it's usually smaller, and in an alloy it also counts how the atoms share the space.", "Our own script averages the atoms' charges, and gives any maximum of the density on a bond between two like atoms of a non-metal or metalloid to those atoms.", "Electrons between the atoms, as in an electride, count as an atom's unless the density has a maximum there.", "The values leave out spin–orbit coupling."], "caution": "The crystal's structure or ground state is in some doubt; see the notes after the results.", "values": {"mean_charges_e": {"Mg": 1.6, "Ru": -0.99, "Sn": 0.39}, "mean_basin_volumes_Å3": {"Mg": 5.0, "Ru": 20.3, "Sn": 16.6}}, "structure": {"cell": {"a": 6.289}, "sites": [["Mg", "4a", 0, 0, 0], ["Ru", "8c", 0.25, 0.25, 0.25], ["Sn", "4b", 0.5, 0.5, 0.5]], "relaxed_in": "r²SCAN", "starting_structure": "a calculated one from the Open Quantum Materials Database"}, "ground_state": {"method": "r²SCAN", "program": "our DFT code", "energy_above_hull_meV_per_atom": 41, "magnetic_order": "ferromagnetic", "kind_of_order_is_decided_in_this_method": false}, "notes_on_the_results": {"notes": ["The remaining notes are on the crystal's structure and ground state.", "The magnetic order is undecided, since the lowest states are too close to rank with confidence. DFT often gives a metal weak moments that the real one lacks, so this one's may not be real."]}, "run_times": {"this_property": ["Our DFT code, r²SCAN single point with Bader charges (4 atoms, 15×15×15 k-mesh, spin-polarised): 34 s on 4 vCPUs (AMD EPYC)."]}}